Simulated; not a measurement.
{"formula": "Na2Ba2B10O17(OH)2", "space_group": "C2", "property": "surface energy and band edges", "of": {"face": "(1 0 0)", "termination": "O, with H at 0.82 Å, half a plane of B at 1.27 Å, 2 O at 1.51 Å, BaBO at 2.24 Å, O at 2.39 Å and B at 2.77 Å beneath it as cut"}, "method": {"name": "r²SCAN on a slab", "program": "dft"}, "notes": ["The cut isn't flat, but goes round some atoms.", "The slab is bare and stoichiometric. A learned potential (PET-OMat) chose its cut and starting positions, from which r²SCAN relaxed it, with its middle held.", "The remaining notes are on the crystal's structure and ground state.", "The gap in r²SCAN is typically 20 to 30% too narrow, by our tests."], "caution": "Some of these results are doubtful; see the notes after them.", "values": {"surface_energy_J_per_m2": null, "ionisation_energy_eV": null, "electron_affinity_eV": null}, "structure": {"cell": {"a": 11.452, "b": 6.678, "c": 9.339, "beta": 93.68}, "sites": [["Na", "2a", 0, -0.0026, 0], ["Na", "2a", 0, 0.4821, 0], ["Ba", "4c", 0.1685, 0.1899, 0.3934], ["H", "4c", 0.2119, 0.8559, 0.828], ["B", "4c", 0.0325, 0.5194, 0.6735], ["B", "4c", 0.0521, 0.8854, 0.6365], ["B", "4c", 0.1173, 0.7515, 0.23], ["B", "4c", 0.1637, 0.2086, 0.7245], ["B", "4c", 0.2485, 0.2507, 0.9721], ["O", "2b", 0, 0.9582, 0.5], ["O", "4c", 0.0295, 0.9024, 0.2491], ["O", "4c", 0.066, 0.3236, 0.6517], ["O", "4c", 0.069, 0.5475, 0.2591], ["O", "4c", 0.0942, 0.6741, 0.6232], ["O", "4c", 0.1404, 0.7506, 0.0718], ["O", "4c", 0.1501, 0.2236, 0.8834], ["O", "4c", 0.1588, 0.001, 0.6759], ["O", "4c", 0.2257, 0.7962, 0.3131], ["O", "4c", 0.2285, 0.2788, 0.1146]], "relaxed_in": "r²SCAN", "starting_structure": "a measured one from the Crystallography Open Database", "slab": {"atoms": 70, "thickness_A": 11.4, "surface_cell": {"a": 6.68, "b": 9.34, "gamma": 90.0}}}, "ground_state": {"method": "r²SCAN", "program": "dft", "energy_above_hull_meV_per_atom": 0, "magnetic_order": "none"}, "notes_on_the_results": {"notes": ["More than 3.5 Å below the face, neighbouring atoms move 0.5 Å against each other as the slab relaxes, so it may no longer be a piece of this crystal. So its figures are unreliable, and none is given as a value.", "The cut breaks 9.6 Ba–O (2.73 to 3.01 Å), 6.4 B–O (1.46 to 1.52 Å) and 6.4 Na–O (2.37 to 2.47 Å) bonds per nm², besides 3.2 H···O (1.79 Å) hydrogen bonds, for the two new faces together."], "on_the_method": {"known_error": "None applies, since it gives no value."}}, "run_times": {"this_property": ["The learned potential PET-OMat, first guess at the structure, which DFT may not use (35 atoms): 22 s on 4 vCPUs (AMD EPYC).", "The learned potential PET-OMat, screening and relaxations of candidate slabs, 5 runs: from 4.2 min (at most 128 atoms, 1 face) to 20 min (at most 128 atoms, 11 faces) on 16 vCPUs (AMD EPYC), summing to 41 min.", "r²SCAN single point, 13 runs: from 12 s (35 atoms, 45 k-points) to 4.3 min (105 atoms, 54 k-points, cell with vacuum) on 16 vCPUs (AMD EPYC), summing to 14 min.", "r²SCAN single point, 2 runs (35 atoms): 36 s (36 k-points) and 45 s (42 k-points) on 4 vCPUs (AMD EPYC).", "r²SCAN relaxation in a fixed cell, 5 runs (6 k-points, cell with vacuum): from 47 s (70 atoms, 8 steps) to 2.8 min (175 atoms, 10 steps) on 16 vCPUs (AMD EPYC), summing to 8.0 min.", "r²SCAN single point with band energies, 2 runs (175 atoms, 6 k-points, cell with vacuum): 3.4 min (bands at 17 k-points) and 3.4 min (bands at 14 k-points) on 16 vCPUs (AMD EPYC).", "r²SCAN single point with band energies, 2 runs (35 atoms, bands at 1 k-point): 18 s (18 k-points) and 22 s (24 k-points) on 4 vCPUs (AMD EPYC).", "HSE06 single point, 3 runs: from 18 s (35 atoms, 18 k-points) to 89 s (105 atoms, 4 k-points, cell with vacuum) on 16 vCPUs (AMD EPYC), summing to 2.8 min.", "Together these used 19 vCPU-hours.", "These runs were for 4 cuts of its faces together."]}}